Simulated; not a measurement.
{"formula": "Rb2LiRhCl6", "space_group": "P-3m1", "property": "electric field gradients and quadrupole couplings", "method": {"name": "r²SCAN+rVV10", "program": "dft", "known_error": "In our tests on 74 crystals, 83 quadrupole couplings of various elements lay typically 10% from the measured ones, and within 25% four times in five, though small ones can be far off."}, "notes": ["The gradients are for atoms at rest. Vzz is the tensor's principal value of largest size. A coupling is the size of eQVzz/h, for the isotope's tabulated quadrupole moment Q (Stone, IAEA, INDC(NDS)-0833, 2021).", "The remaining notes are on the crystal's structure and ground state.", "In our tests on compounds of Rh, Ir, Pd, Pt or Au with oxygen or a halogen, the gap in r²SCAN+rVV10 was typically 30 to 50% narrower than HSE06's, which may itself be too wide."], "values": {"sites": {"Rb": {"Vzz_1e21_V_per_m2": 2.27, "asymmetry": 0.0, "isotope": "87Rb", "quadrupole_coupling_size_MHz": 7.32, "highest_NQR_line_MHz": 3.66}, "Li": {"Vzz_1e21_V_per_m2": 0.039, "asymmetry": 0.0, "isotope": "7Li", "quadrupole_coupling_size_MHz": 0.038, "highest_NQR_line_MHz": 0.019}, "Rh": {"Vzz_1e21_V_per_m2": 0.6, "asymmetry": 0.0}, "Cl": {"Vzz_1e21_V_per_m2": 18.3, "asymmetry": 0.11, "Vzz_axis": "towards a neighbouring Rh", "isotope": "35Cl", "quadrupole_coupling_size_MHz": 36.2, "highest_NQR_line_MHz": 18.1}}}, "structure": {"cell": {"a": 6.888, "c": 5.928}, "sites": [["Rb", "2d", "1/3", "2/3", 0.2634], ["Li", "1a", 0, 0, 0], ["Rh", "1b", 0, 0, 0.5], ["Cl", "6i", 0.1606, 0.8394, 0.7311]], "relaxed_in": "r²SCAN+rVV10", "starting_structure": "a calculated one from the Materials Project"}, "ground_state": {"method": "r²SCAN+rVV10", "program": "dft", "energy_above_hull_meV_per_atom": 0, "magnetic_order": "none"}, "notes_on_the_results": {"notes": ["Among the atoms of Cl, Vzz lies along 3 different directions.", "By Löwdin's projections, Cl's p orbital along the axis of Vzz holds 1.63 electrons, and the two across it 1.95 each on average. These counts move charge from anions to cations, so they compare only between sites with like neighbours, and to about 0.03 electron. In our tests such counts followed large changes of a gradient, but not always those of about 10%."]}, "run_times": {"this_property": ["r²SCAN+rVV10 single point with electric field gradients (10 atoms, 180 k-points): 18 s on 4 vCPUs (Intel Xeon).", "r²SCAN+rVV10 single point (10 atoms, 180 k-points): 18 s on 4 vCPUs (Intel Xeon).", "Together these used 2.4 vCPU-minutes."]}}